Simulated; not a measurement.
{"formula": "AgTe2F11", "space_group": "Ima2", "property": "electric field gradients and quadrupole couplings", "method": {"name": "r²SCAN", "program": "dft", "known_error": "In our tests on 74 crystals, 83 quadrupole couplings of various elements lay typically 10% from the measured ones, and within 25% four times in five, though small ones can be far off."}, "notes": ["The gradients are for atoms at rest. Vzz is the tensor's principal value of largest size. A site's number counts its element's sites in the structure's order.", "Spin–orbit coupling is left out, which can move the gradients at and beside Te. In our tests it moved some heavy elements' by next to nothing, and Bi's in Bi₂Se₃ by over half.", "The remaining notes are on the crystal's structure and ground state.", "r²SCAN puts Cu's and Ag's filled d levels too high, so such a compound's gap is typically 1 to 2 eV too narrow, and can close."], "values": {"sites": {"Ag": {"Vzz_1e21_V_per_m2": 11.0, "asymmetry": 0.21, "Vzz_axis": "at 90° to its shortest bond (to F)"}, "Te1": {"Vzz_1e21_V_per_m2": 1.74, "asymmetry": 0.14}, "Te2": {"Vzz_1e21_V_per_m2": -39.3, "asymmetry": 0.03}, "F1": {"Vzz_1e21_V_per_m2": 20.5, "asymmetry": 0.04}, "F2": {"Vzz_1e21_V_per_m2": 19.5, "asymmetry": 0.02}, "F3": {"Vzz_1e21_V_per_m2": 18.5, "asymmetry": 0.02}, "F4": {"Vzz_1e21_V_per_m2": 14.1, "asymmetry": 0.15}, "F5": {"Vzz_1e21_V_per_m2": 14.5, "asymmetry": 0.07}, "F6": {"Vzz_1e21_V_per_m2": 20.8, "asymmetry": 0.03}, "F7": {"Vzz_1e21_V_per_m2": 19.6, "asymmetry": 0.05}}}, "structure": {"cell": {"a": 9.91, "b": 10.171, "c": 9.46}, "sites": [["Ag", "4a", 0, 0, 0], ["Te", "4b", 0.25, 0.1817, 0.4657], ["Te", "4b", 0.25, 0.7398, 0.2282], ["F", "4b", 0.25, 0.0422, 0.5888], ["F", "4b", 0.25, 0.172, 0.8503], ["F", "4b", 0.25, 0.6636, 0.8969], ["F", "8c", 0.1064, 0.6409, 0.3346], ["F", "8c", 0.115, 0.6259, 0.6741], ["F", "8c", 0.118, 0.1057, 0.3586], ["F", "8c", 0.1198, 0.2376, 0.0747]], "relaxed_in": "r²SCAN", "starting_structure": "a calculated one from the Alexandria database"}, "ground_state": {"method": "r²SCAN", "program": "dft", "energy_above_hull_meV_per_atom": 36, "magnetic_order": "none"}, "notes_on_the_results": {"notes": ["By Löwdin's projections, Ag's d orbitals hold 9.95 electrons, and dxy + dx²−y² − (dxz + dyz)/2 − dz² is 0.00, with z along the axis of Vzz. These counts move charge from anions to cations, so they compare only between sites with like neighbours, and to about 0.03 electron. A positive imbalance makes Vzz more positive, but uneven p orbitals, which aren't counted, often outweigh it."]}, "run_times": {"this_property": ["r²SCAN single point with electric field gradients (28 atoms, 96 k-points): 15 s on 16 vCPUs (AMD EPYC).", "r²SCAN single point (28 atoms, 96 k-points): 27 s on 16 vCPUs (AMD EPYC).", "Together these used 11 vCPU-minutes."]}}